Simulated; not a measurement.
{"formula": "TmNiAl", "space_group": "P-62m", "property": "plasma frequency and Fermi velocity", "method": {"name": "r²SCAN", "program": "Our DFT code and BoltzTraP2 26.3.1", "known_error": "In our tests on 28 metals, its plasma frequencies missed the measured ones by 13% in the median and were mostly too high, most of all in the magnets Fe and FeSn, at 1.7 and 2.6 times the measured."}, "notes": ["BoltzTraP2 interpolated the bands from 720 irreducible k-points. The sums over the Fermi surface are at 300 K, without spin–orbit coupling. The plasma frequency is Drude's, unscreened. All electrons are taken to have one mean free path λ, which isn't calculated. Correlations that make electrons heavier are left out.", "The remaining notes are on the crystal's structure and ground state.", "A real form can lie above another if it is made at high pressure or temperature. DFT can also misrank two forms, as r²SCAN puts rutile above anatase, and hcp Co above bcc.", "Tm is calculated as trivalent, with its 4f electrons held in the core, so their moment and levels are left out. Its PAW file is pslibrary's, regenerated with an added f projector that was set by agreement with VASP."], "caution": "The crystal's structure or ground state is in some doubt; see the notes after the results.", "structure": {"cell": {"a": 6.908, "c": 3.761}, "sites": [["Tm", "3f", 0.4171, 0, 0], ["Ni", "1a", 0, 0, 0], ["Ni", "2d", "1/3", "2/3", 0.5], ["Al", "3g", 0.7627, 0, 0.5]], "relaxed_in": "r²SCAN", "starting_structure": "a calculated one from the Materials Project"}, "values": {"plasma_frequency_eV": 4.28, "rms_fermi_velocity_1e5_m_per_s": 4.18, "resistivity_times_mean_free_path_1e-16_ohm_m2": 12.1, "lowest_plasma_frequency_eV": 3.51, "highest_plasma_frequency_eV": 5.51, "resistivity_times_mean_free_path_along_best_axis_1e-16_ohm_m2": 7.63, "resistivity_times_mean_free_path_along_worst_axis_1e-16_ohm_m2": 17.1}, "ground_state": {"method": "r²SCAN", "program": "our DFT code", "energy_above_hull_meV_per_atom": 9, "magnetic_order_without_4f_moments": "none"}, "notes_on_the_results": {"notes": ["The plasma frequency is 3.51 eV in the ab plane and 5.51 along c, with a root mean square of 4.28. On their own k-mesh, these sums have 0.69 states per eV and atom at the Fermi level.", "The resistivity times λ is 17.1 × 10⁻¹⁶ Ω m² in the ab plane and 7.63 along c, with a harmonic mean of 12.1.", "The remaining notes are on the crystal's structure and ground state.", "The crystal lies 9 meV per atom above another structure of this formula, one built by analogy with a form of TmNiGa, in space group Pnma."]}, "run_times": {"this_property": ["Our DFT code, r²SCAN single point with band energies (9 atoms, 396 k-points, bands at 56 k-points): 24 s on 4 vCPUs (AMD EPYC).", "Our DFT code, r²SCAN single point with band energies, 6 runs (9 atoms, 396 k-points): from 13 s (bands at 140 k-points) to 28 s (bands at 720 k-points) on 16 vCPUs (AMD EPYC), summing to 1.8 min.", "BoltzTraP2, band interpolation and Boltzmann transport, 4 runs (9 atoms, 6 bands): from 5 s (56 irreducible k-points) to 9 s (720 irreducible k-points) on 4 vCPUs (AMD EPYC), summing to 26 s.", "Together these used 32 vCPU-minutes."]}}